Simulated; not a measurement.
{"formula": "ZrTe2Br5", "space_group": "C2/m", "property": "band gap", "method": {"name": "HSE06, without phonons or spin–orbit coupling, but for the values that name the coupling", "program": "dft", "known_error": ""}, "notes": ["The change that spin–orbit coupling makes to the gap is from HSE06 made self-consistent with it.", "Coordinates of k are in the reciprocal axes of the conventional cell."], "values": {"band_gap_eV": 1.38, "gap_type": "indirect", "valence_top_at": "zone-boundary point k = (0.5, 0.5, 0)", "conduction_bottom_at": "zone-boundary point k = (1, 0, −0.5)", "least_direct_gap_eV": 1.54, "least_direct_gap_at": "zone-boundary point k = (1, 0, −0.5)", "band_gap_with_spin_orbit_eV": 1.44, "least_direct_gap_with_spin_orbit_eV": 1.54}, "structure": {"cell": {"a": 13.268, "b": 11.34, "c": 9.547, "beta": 130.52}, "sites": [["Zr", "4g", 0, 0.1857, 0], ["Te", "4h", 0, 0.3335, 0.5], ["Te", "4i", 0.4337, 0, 0.6316], ["Br", "4i", 0.1652, 0, 0.0809], ["Br", "8j", 0.091, 0.164, 0.3385], ["Br", "8j", 0.1807, 0.3313, 0.0997]], "relaxed_in": "r²SCAN+rVV10", "starting_structure": "a calculated one from the Materials Project"}, "ground_state": {"method": "r²SCAN+rVV10", "program": "dft", "energy_above_hull_meV_per_atom": 3, "band_gap_eV": 1.05, "band_gap_with_spin_orbit_eV": 1.09, "magnetic_order": "none"}, "run_times": {"this_property": ["HSE06 single point with band energies (16 atoms, 3×3×3 k-mesh, bands at 6 k-points): 22 s on 32 vCPUs (AMD EPYC).", "HSE06 single point (16 atoms, 2×2×2 k-mesh): 11 s on 16 vCPUs (AMD EPYC).", "HSE06+SOC single point (16 atoms, 2×2×2 k-mesh): 64 s on 16 vCPUs (AMD EPYC).", "Together these used 32 vCPU-minutes."]}}